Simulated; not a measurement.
{"material": "amorphous Zr₀.₉Ti₀.₁O₂ on 4H-SiC", "family": "amorphous insulators on GaN and silicon carbide", "design": {"channel": "4H-SiC", "host": "Zr", "guest": "Ti", "share": 0.1, "nitrogen": 0}, "what": "one periodic stack of amorphous Zr₀.₉Ti₀.₁O₂ and 4H-SiC(0001), with two interfaces", "formula": "Ti3Zr28C120H24O74Si120", "method": "Quenched from the melt with the learned potential PET-MAD, and partly relaxed in r²SCAN with the channel's inner planes held. The barriers use this stack's line-up, HSE06 edges for the channel, and dielectric-dependent PBE0 edges for the vibrating glass. The channel is two mirrored halves, whose backs are capped with hydrogen and face each other across a gap.", "check_against_measurements": {"summary": "Barriers for holes were compared with 18 photoemission values from three groups, mostly of simple oxides on GaN. A change of insulator within one group's values was 0.63 eV off, against 1.03 eV for predicting no change, but among the metal oxides alone it was hardly better than predicting no change. Barriers for electrons failed the same check (1.6 eV off, no better than no change), and oxynitrides, the interface's own dipole and the other properties are unchecked.", "properties": {"barrier for holes": {"bar": "missed, with an error in a change of 0.63 eV, where 0.5 was allowed and predicting no change gives 1.03", "least_change_taken_as_resolved": "0.65 eV"}}, "failed": {"barrier for electrons": "an error in a change of 1.63 eV, against a bar of 0.50 and 1.60 for predicting no change"}}, "known_limit": "Against 12 measured cases on GaN and SiC, ten of this method's conduction edges were within about 0.8 eV, as often high as low. MgO's was about 3 eV too low, and that of an oxide of Al and Ti 1.5 eV too high. So a change in the barrier for electrons between insulators was no better than predicting none.", "caveats": ["By our own rule, a cell is partly crystallised if its cations' strongest Bragg peak is over half a perfect crystal's. Glassy ones have 0.15 to 0.4 of it, and some lie between.", "The hybrid's gaps of these glasses can miss those of real films by about 2 eV either way. Silica's is 9.9 eV against a measured 8.9 (Afanas'ev and Stesmans, 2000), and MgO's barriers on GaN are 2.3 eV for holes and 0.1 for electrons, against a measured 1.2 and 2.8 (Supardan and colleagues, 2019)."], "quench_ps": 13.8, "partly_crystallised": false, "strongest_bragg_peak_of_the_cations": 0.241, "barriers_ev": {"electrons": 0.35, "holes": 2.039}, "r2scan_gap_at_one_k_point_ev": 2.308, "largest_force_left_ev_angstrom": 0.318, "structure_from_learned_potential": {"lattice_angstrom": [[9.228, 5.328, 0.0], [-9.228, 5.328, 0.0], [0.0, 0.0, 43.976]], "sites_fractional": [["Si", 0.0013, 0.5032, 0.6227], ["Si", 0.1672, 0.8423, 0.6238], ["Si", 0.9952, 0.0015, 0.6238], ["Si", 0.1713, 0.3385, 0.6238], ["Si", 0.3311, 0.6676, 0.6207], ["Si", 0.3351, 0.1714, 0.6218], ["Si", 0.5039, 0.504, 0.6214], ["Si", 0.6646, 0.8387, 0.6244], ["Si", 0.4974, 0.9992, 0.6238], ["Si", 0.6688, 0.3383, 0.6241], ["Si", 0.8387, 0.6704, 0.6238], ["Si", 0.8361, 0.1714, 0.6231], ["C", 0.1656, 0.6729, 0.6089], ["C", 0.3344, 0.0037, 0.6087], ["C", 0.1648, 0.1682, 0.6098], ["C", 0.3352, 0.5021, 0.6079], ["C", 0.4994, 0.8352, 0.6086], ["C", 0.5026, 0.3362, 0.6082], ["C", 0.6715, 0.6735, 0.6101], ["C", 0.8314, 0.0022, 0.609], ["C", 0.666, 0.1687, 0.6103], ["C", 0.8344, 0.503, 0.6089], ["C", 0.0003, 0.8378, 0.6092], ["C", 0.0038, 0.3371, 0.609], ["Si", 0.1661, 0.6681, 0.5659], ["Si", 0.3335, 0.0003, 0.5659], ["Si", 0.1658, 0.1668, 0.5662], ["Si", 0.3333, 0.4998, 0.5654], ["Si", 0.5004, 0.834, 0.5658], ["Si", 0.5007, 0.3336, 0.5656], ["Si", 0.668, 0.6684, 0.5664], ["Si", 0.8328, 0.0, 0.5661], ["Si", 0.6663, 0.167, 0.5666], ["Si", 0.8333, 0.5005, 0.566], ["Si", 0.9999, 0.834, 0.5661], ["Si", 0.0008, 0.3338, 0.566], ["C", 0.1667, 0.5, 0.5517], ["C", 0.3333, 0.8333, 0.5517], ["C", 0.1667, 1.0, 0.5517], ["C", 0.3333, 0.3333, 0.5517], ["C", 0.5, 0.6667, 0.5517], ["C", 0.5, 0.1667, 0.5517], ["C", 0.6667, 0.5, 0.5517], ["C", 0.8333, 0.8333, 0.5517], ["C", 0.6667, 1.0, 0.5517], ["C", 0.8333, 0.3333, 0.5517], ["C", 0.0, 0.6667, 0.5517], ["C", 0.0, 0.1667, 0.5517], ["Si", 0.1667, 0.5, 0.5087], ["Si", 0.3333, 0.8333, 0.5087], ["Si", 0.1667, 1.0, 0.5087], ["Si", 0.3333, 0.3333, 0.5087], ["Si", 0.5, 0.6667, 0.5087], ["Si", 0.5, 0.1667, 0.5087], ["Si", 0.6667, 0.5, 0.5087], ["Si", 0.8333, 0.8333, 0.5087], ["Si", 0.6667, 1.0, 0.5087], ["Si", 0.8333, 0.3333, 0.5087], ["Si", 0.0, 0.6667, 0.5087], ["Si", 0.0, 0.1667, 0.5087], ["C", 0.1667, 0.6667, 0.4943], ["C", 0.3333, 0.0, 0.4943], ["C", 0.1667, 0.1667, 0.4943], ["C", 0.3333, 0.5, 0.4943], ["C", 0.5, 0.8333, 0.4943], ["C", 0.5, 0.3333, 0.4943], ["C", 0.6667, 0.6667, 0.4943], ["C", 0.8333, 0.0, 0.4943], ["C", 0.6667, 0.1667, 0.4943], ["C", 0.8333, 0.5, 0.4943], ["C", 0.0, 0.8333, 0.4943], ["C", 0.0, 0.3333, 0.4943], ["Si", 0.1667, 0.6667, 0.4514], ["Si", 0.3333, 0.0, 0.4514], ["Si", 0.1667, 0.1667, 0.4514], ["Si", 0.3333, 0.5, 0.4514], ["Si", 0.5, 0.8333, 0.4514], ["Si", 0.5, 0.3333, 0.4514], ["Si", 0.6667, 0.6667, 0.4514], ["Si", 0.8333, 0.0, 0.4514], ["Si", 0.6667, 0.1667, 0.4514], ["Si", 0.8333, 0.5, 0.4514], ["Si", 0.0, 0.8333, 0.4514], ["Si", 0.0, 0.3333, 0.4514], ["C", 1.0, 0.5, 0.4372], ["C", 0.1667, 0.8333, 0.4372], ["C", 0.0, 0.0, 0.4372], ["C", 0.1667, 0.3333, 0.4372], ["C", 0.3333, 0.6667, 0.4372], ["C", 0.3333, 0.1667, 0.4372], ["C", 0.5, 0.5, 0.4372], ["C", 0.6667, 0.8333, 0.4372], ["C", 0.5, 1.0, 0.4372], ["C", 0.6667, 0.3333, 0.4372], ["C", 0.8333, 0.6667, 0.4372], ["C", 0.8333, 0.1667, 0.4372], ["Si", 1.0, 0.5, 0.3941], ["Si", 0.1667, 0.8333, 0.3941], ["Si", 0.0, 0.0, 0.3941], ["Si", 0.1667, 0.3333, 0.3941], ["Si", 0.3333, 0.6667, 0.3941], ["Si", 0.3333, 0.1667, 0.3941], ["Si", 0.5, 0.5, 0.3941], ["Si", 0.6667, 0.8333, 0.3941], ["Si", 0.5, 1.0, 0.3941], ["Si", 0.6667, 0.3333, 0.3941], ["Si", 0.8333, 0.6667, 0.3941], ["Si", 0.8333, 0.1667, 0.3941], ["C", 0.1667, 0.6667, 0.3798], ["C", 0.3333, 0.0, 0.3798], ["C", 0.1667, 0.1667, 0.3798], ["C", 0.3333, 0.5, 0.3798], ["C", 0.5, 0.8333, 0.3798], ["C", 0.5, 0.3333, 0.3798], ["C", 0.6667, 0.6667, 0.3798], ["C", 0.8333, 0.0, 0.3798], ["C", 0.6667, 0.1667, 0.3798], ["C", 0.8333, 0.5, 0.3798], ["C", 0.0, 0.8333, 0.3798], ["C", 0.0, 0.3333, 0.3798], ["H", 0.1667, 0.6667, 0.3555], ["H", 0.3333, 0.0, 0.3555], ["H", 0.1667, 0.1667, 0.3555], ["H", 0.3333, 0.5, 0.3555], ["H", 0.5, 0.8333, 0.3555], ["H", 0.5, 0.3333, 0.3555], ["H", 0.6667, 0.6667, 0.3555], ["H", 0.8333, 0.0, 0.3555], ["H", 0.6667, 0.1667, 0.3555], ["H", 0.8333, 0.5, 0.3555], ["H", 0.0, 0.8333, 0.3555], ["H", 0.0, 0.3333, 0.3555], ["Si", 0.0044, 0.5032, 0.0004], ["Si", 0.1654, 0.8363, 0.0004], ["Si", 0.9983, 0.9992, 0.9983], ["Si", 0.1743, 0.3377, 0.001], ["Si", 0.3343, 0.6698, 0.0007], ["Si", 0.336, 0.1698, 0.9996], ["Si", 0.5007, 0.5029, 0.0018], ["Si", 0.6636, 0.833, 0.9976], ["Si", 0.5009, 0.0022, 0.9986], ["Si", 0.6688, 0.3408, 0.9994], ["Si", 0.8362, 0.6722, 0.9995], ["Si", 0.844, 0.1764, 0.9961], ["C", 0.1675, 0.6704, 0.0143], ["C", 0.3348, 0.0029, 0.014], ["C", 0.1673, 0.1661, 0.0134], ["C", 0.3363, 0.5042, 0.0157], ["C", 0.5017, 0.8374, 0.014], ["C", 0.5009, 0.3353, 0.0146], ["C", 0.669, 0.67, 0.0139], ["C", 0.8326, 0.003, 0.0117], ["C", 0.6713, 0.1718, 0.0113], ["C", 0.8366, 0.5044, 0.0138], ["C", 1.0, 0.8359, 0.0146], ["C", 0.0053, 0.3375, 0.0142], ["Si", 0.1667, 0.6673, 0.0573], ["Si", 0.3336, 0.0005, 0.057], ["Si", 0.1664, 0.1659, 0.0568], ["Si", 0.3337, 0.5008, 0.0579], ["Si", 0.5007, 0.8344, 0.0569], ["Si", 0.5, 0.3332, 0.0574], ["Si", 0.6674, 0.6678, 0.057], ["Si", 0.8329, 0.0007, 0.0558], ["Si", 0.6679, 0.1674, 0.0559], ["Si", 0.8338, 0.5008, 0.057], ["Si", 0.9997, 0.8338, 0.0572], ["Si", 0.0005, 0.3336, 0.057], ["C", 0.1667, 0.5, 0.0714], ["C", 0.3333, 0.8333, 0.0714], ["C", 0.1667, 1.0, 0.0714], ["C", 0.3333, 0.3333, 0.0714], ["C", 0.5, 0.6667, 0.0714], ["C", 0.5, 0.1667, 0.0714], ["C", 0.6667, 0.5, 0.0714], ["C", 0.8333, 0.8333, 0.0714], ["C", 0.6667, 1.0, 0.0714], ["C", 0.8333, 0.3333, 0.0714], ["C", 0.0, 0.6667, 0.0714], ["C", 0.0, 0.1667, 0.0714], ["Si", 0.1667, 0.5, 0.1145], ["Si", 0.3333, 0.8333, 0.1145], ["Si", 0.1667, 1.0, 0.1145], ["Si", 0.3333, 0.3333, 0.1145], ["Si", 0.5, 0.6667, 0.1145], ["Si", 0.5, 0.1667, 0.1145], ["Si", 0.6667, 0.5, 0.1145], ["Si", 0.8333, 0.8333, 0.1145], ["Si", 0.6667, 1.0, 0.1145], ["Si", 0.8333, 0.3333, 0.1145], ["Si", 0.0, 0.6667, 0.1145], ["Si", 0.0, 0.1667, 0.1145], ["C", 0.1667, 0.6667, 0.1289], ["C", 0.3333, 0.0, 0.1289], ["C", 0.1667, 0.1667, 0.1289], ["C", 0.3333, 0.5, 0.1289], ["C", 0.5, 0.8333, 0.1289], ["C", 0.5, 0.3333, 0.1289], ["C", 0.6667, 0.6667, 0.1289], ["C", 0.8333, 0.0, 0.1289], ["C", 0.6667, 0.1667, 0.1289], ["C", 0.8333, 0.5, 0.1289], ["C", 0.0, 0.8333, 0.1289], ["C", 0.0, 0.3333, 0.1289], ["Si", 0.1667, 0.6667, 0.1718], ["Si", 0.3333, 0.0, 0.1718], ["Si", 0.1667, 0.1667, 0.1718], ["Si", 0.3333, 0.5, 0.1718], ["Si", 0.5, 0.8333, 0.1718], ["Si", 0.5, 0.3333, 0.1718], ["Si", 0.6667, 0.6667, 0.1718], ["Si", 0.8333, 0.0, 0.1718], ["Si", 0.6667, 0.1667, 0.1718], ["Si", 0.8333, 0.5, 0.1718], ["Si", 0.0, 0.8333, 0.1718], ["Si", 0.0, 0.3333, 0.1718], ["C", 1.0, 0.5, 0.186], ["C", 0.1667, 0.8333, 0.186], ["C", 0.0, 0.0, 0.186], ["C", 0.1667, 0.3333, 0.186], ["C", 0.3333, 0.6667, 0.186], ["C", 0.3333, 0.1667, 0.186], ["C", 0.5, 0.5, 0.186], ["C", 0.6667, 0.8333, 0.186], ["C", 0.5, 1.0, 0.186], ["C", 0.6667, 0.3333, 0.186], ["C", 0.8333, 0.6667, 0.186], ["C", 0.8333, 0.1667, 0.186], ["Si", 1.0, 0.5, 0.229], ["Si", 0.1667, 0.8333, 0.229], ["Si", 0.0, 0.0, 0.229], ["Si", 0.1667, 0.3333, 0.229], ["Si", 0.3333, 0.6667, 0.229], ["Si", 0.3333, 0.1667, 0.229], ["Si", 0.5, 0.5, 0.229], ["Si", 0.6667, 0.8333, 0.229], ["Si", 0.5, 1.0, 0.229], ["Si", 0.6667, 0.3333, 0.229], ["Si", 0.8333, 0.6667, 0.229], ["Si", 0.8333, 0.1667, 0.229], ["C", 0.1667, 0.6667, 0.2434], ["C", 0.3333, 0.0, 0.2434], ["C", 0.1667, 0.1667, 0.2434], ["C", 0.3333, 0.5, 0.2434], ["C", 0.5, 0.8333, 0.2434], ["C", 0.5, 0.3333, 0.2434], ["C", 0.6667, 0.6667, 0.2434], ["C", 0.8333, 0.0, 0.2434], ["C", 0.6667, 0.1667, 0.2434], ["C", 0.8333, 0.5, 0.2434], ["C", 0.0, 0.8333, 0.2434], ["C", 0.0, 0.3333, 0.2434], ["H", 0.1667, 0.6667, 0.2677], ["H", 0.3333, 0.0, 0.2677], ["H", 0.1667, 0.1667, 0.2677], ["H", 0.3333, 0.5, 0.2677], ["H", 0.5, 0.8333, 0.2677], ["H", 0.5, 0.3333, 0.2677], ["H", 0.6667, 0.6667, 0.2677], ["H", 0.8333, 0.0, 0.2677], ["H", 0.6667, 0.1667, 0.2677], ["H", 0.8333, 0.5, 0.2677], ["H", 0.0, 0.8333, 0.2677], ["H", 0.0, 0.3333, 0.2677], ["O", 0.6674, 0.5777, 0.8395], ["Zr", 0.0048, 0.7592, 0.8022], ["Zr", 0.3207, 0.9841, 0.9364], ["O", 0.9509, 0.6994, 0.909], ["Zr", 0.3813, 0.3727, 0.6895], ["Ti", 0.0495, 0.1855, 0.75], ["O", 0.9879, 0.9803, 0.9613], ["Zr", 0.2386, 0.7925, 0.7516], ["O", 0.1609, 0.844, 0.9631], ["O", 0.9195, 0.4658, 0.7172], ["O", 0.4211, 0.8391, 0.7799], ["Zr", 0.6061, 0.0092, 0.7536], ["O", 0.53, 0.7744, 0.8949], ["O", 0.2156, 0.9089, 0.7885], ["O", 0.2614, 0.5532, 0.9089], ["O", 0.1921, 0.3536, 0.6614], ["O", 0.073, 0.3065, 0.7192], ["O", 0.8267, 0.8703, 0.9003], ["O", 0.4705, 0.336, 0.7966], ["O", 0.6799, 0.3571, 0.6613], ["Zr", 0.715, 0.7562, 0.7534], ["O", 0.4937, 0.4988, 0.9643], ["O", 0.4771, 0.1098, 0.7627], ["O", 0.5189, 0.6223, 0.7702], ["O", 0.7145, 0.3969, 0.7685], ["O", 0.0225, 0.6848, 0.7578], ["O", 0.3806, 0.2002, 0.7136], ["O", 0.3329, 0.6621, 0.9642], ["O", 0.0319, 0.1014, 0.7939], ["Ti", 0.9565, 0.8578, 0.9282], ["O", 0.3627, 0.5394, 0.706], ["O", 0.1718, 0.9126, 0.7185], ["Ti", 0.9752, 0.4161, 0.862], ["O", 0.6924, 0.1011, 0.892], ["O", 0.847, 0.6785, 0.9616], ["O", 0.0047, 0.5006, 0.6596], ["O", 0.9408, 0.2648, 0.7733], ["O", 0.7994, 0.3972, 0.8539], ["Zr", 0.8513, 0.0644, 0.8847], ["Zr", 0.4425, 0.7556, 0.6944], ["Zr", 0.2038, 0.9452, 0.868], ["O", 0.1668, 0.8709, 0.6613], ["O", 0.7388, 0.1307, 0.7205], ["O", 0.513, 0.5173, 0.9066], ["O", 0.8259, 0.7097, 0.7178], ["O", 0.9275, 0.2277, 0.8468], ["O", 0.1926, 0.3457, 0.9641], ["O", 0.2745, 0.1015, 0.8352], ["O", 0.8804, 0.2079, 0.9596], ["O", 0.2461, 0.254, 0.758], ["Zr", 0.7759, 0.5038, 0.6947], ["O", 0.032, 0.816, 0.8462], ["O", 0.86, 0.6741, 0.6617], ["Zr", 0.2463, 0.2366, 0.8059], ["O", 0.6515, 0.0899, 0.7998], ["O", 0.3516, 0.8931, 0.8449], ["Zr", 0.3243, 0.7046, 0.876], ["O", 0.8357, 0.7614, 0.7874], ["Zr", 0.8651, 0.5259, 0.9333], ["Zr", 0.1269, 0.4805, 0.6922], ["O", 0.7469, 0.9461, 0.772], ["Zr", 0.8402, 0.0909, 0.8086], ["O", 0.2608, 0.4186, 0.815], ["Zr", 0.5012, 0.302, 0.7531], ["Zr", 0.4251, 0.0289, 0.8101], ["O", 0.6305, 0.8461, 0.7203], ["O", 0.7728, 0.9324, 0.8443], ["Zr", 0.3459, 0.0232, 0.6901], ["O", 0.9526, 0.0122, 0.7222], ["O", 0.8446, 0.1705, 0.6599], ["Zr", 0.9946, 0.8613, 0.6944], ["O", 0.6852, 0.4062, 0.9067], ["O", 0.0058, 0.5016, 0.9624], ["O", 0.6387, 0.8056, 0.961], ["O", 0.4341, 0.1661, 0.904], ["O", 0.1849, 0.583, 0.772], ["O", 0.1414, 0.5708, 0.8505], ["O", 0.2265, 0.6771, 0.7111], ["Zr", 0.947, 0.4657, 0.7647], ["O", 0.9131, 0.5382, 0.8066], ["Zr", 0.6862, 0.4258, 0.8174], ["Zr", 0.0644, 0.3594, 0.934], ["O", 0.5118, 0.4996, 0.6582], ["Zr", 0.3663, 0.618, 0.7967], ["Zr", 0.6232, 0.2309, 0.8801], ["O", 0.6704, 0.3692, 0.9621], ["Zr", 0.8018, 0.029, 0.693], ["O", 0.2906, 0.8515, 0.9002], ["O", 0.3509, 0.1764, 0.9615], ["O", 0.5857, 0.4503, 0.7161], ["O", 0.3207, 0.6584, 0.6575], ["O", 0.3398, 0.1793, 0.6592], ["O", 0.4308, 0.9228, 0.7197], ["Zr", 0.5042, 0.3576, 0.9323], ["O", 0.9729, 0.9884, 0.6616], ["O", 0.4827, 0.997, 0.9614], ["O", 0.5548, 0.2166, 0.837], ["O", 0.6533, 0.8512, 0.6621], ["Zr", 0.6451, 0.7258, 0.8633], ["O", 0.4634, 0.6945, 0.8393], ["O", 0.9538, 0.4277, 0.9032], ["Zr", 0.472, 0.6519, 0.9348], ["O", 0.1359, 0.9822, 0.9096], ["O", 0.4773, 0.9815, 0.6612], ["O", 0.0319, 0.2124, 0.9028]]}, "structure_after_r2scan": {"lattice_angstrom": [[9.228, 5.328, 0.0], [-9.228, 5.328, 0.0], [0.0, 0.0, 43.976]], "sites_fractional": [["Si", 0.998, 0.4986, 0.6237], ["Si", 0.1653, 0.8366, 0.623], ["Si", 0.995, 0.9973, 0.6243], ["Si", 0.1676, 0.3331, 0.6233], ["Si", 0.3322, 0.6664, 0.6217], ["Si", 0.3315, 0.1656, 0.6221], ["Si", 0.5007, 0.5009, 0.6229], ["Si", 0.6658, 0.8371, 0.6247], ["Si", 0.4984, 1.0, 0.6232], ["Si", 0.665, 0.3337, 0.6236], ["Si", 0.8358, 0.6651, 0.6239], ["Si", 0.8362, 0.1695, 0.6237], ["C", 0.1644, 0.6679, 0.6096], ["C", 0.3326, 0.0001, 0.6084], ["C", 0.1633, 0.1642, 0.6096], ["C", 0.3338, 0.4998, 0.6086], ["C", 0.4997, 0.8339, 0.609], ["C", 0.499, 0.3334, 0.6088], ["C", 0.6689, 0.6694, 0.6107], ["C", 0.8322, 0.001, 0.6094], ["C", 0.6672, 0.1674, 0.61], ["C", 0.8324, 0.499, 0.609], ["C", 0.9982, 0.8333, 0.6092], ["C", 0.0016, 0.3347, 0.6091], ["Si", 0.1658, 0.6669, 0.5662], ["Si", 0.3331, 0.9998, 0.5657], ["Si", 0.1654, 0.1658, 0.5662], ["Si", 0.3334, 0.4996, 0.5658], ["Si", 0.5003, 0.8336, 0.5661], ["Si", 0.4999, 0.3332, 0.5659], ["Si", 0.6673, 0.6675, 0.5666], ["Si", 0.833, 1.0, 0.5663], ["Si", 0.6668, 0.1668, 0.5664], ["Si", 0.8332, 0.4998, 0.5661], ["Si", 0.9995, 0.8333, 0.5661], ["Si", 0.0003, 0.3335, 0.5661], ["C", 0.1667, 0.5, 0.5517], ["C", 0.3333, 0.8333, 0.5517], ["C", 0.1667, 1.0, 0.5517], ["C", 0.3333, 0.3333, 0.5517], ["C", 0.5, 0.6667, 0.5517], ["C", 0.5, 0.1667, 0.5517], ["C", 0.6667, 0.5, 0.5517], ["C", 0.8333, 0.8333, 0.5517], ["C", 0.6667, 1.0, 0.5517], ["C", 0.8333, 0.3333, 0.5517], ["C", 0.0, 0.6667, 0.5517], ["C", 0.0, 0.1667, 0.5517], ["Si", 0.1667, 0.5, 0.5087], ["Si", 0.3333, 0.8333, 0.5087], ["Si", 0.1667, 1.0, 0.5087], ["Si", 0.3333, 0.3333, 0.5087], ["Si", 0.5, 0.6667, 0.5087], ["Si", 0.5, 0.1667, 0.5087], ["Si", 0.6667, 0.5, 0.5087], ["Si", 0.8333, 0.8333, 0.5087], ["Si", 0.6667, 1.0, 0.5087], ["Si", 0.8333, 0.3333, 0.5087], ["Si", 0.0, 0.6667, 0.5087], ["Si", 0.0, 0.1667, 0.5087], ["C", 0.1667, 0.6667, 0.4943], ["C", 0.3333, 0.0, 0.4943], ["C", 0.1667, 0.1667, 0.4943], ["C", 0.3333, 0.5, 0.4943], ["C", 0.5, 0.8333, 0.4943], ["C", 0.5, 0.3333, 0.4943], ["C", 0.6667, 0.6667, 0.4943], ["C", 0.8333, 0.0, 0.4943], ["C", 0.6667, 0.1667, 0.4943], ["C", 0.8333, 0.5, 0.4943], ["C", 0.0, 0.8333, 0.4943], ["C", 0.0, 0.3333, 0.4943], ["Si", 0.1667, 0.6667, 0.4514], ["Si", 0.3333, 0.0, 0.4514], ["Si", 0.1667, 0.1667, 0.4514], ["Si", 0.3333, 0.5, 0.4514], ["Si", 0.5, 0.8333, 0.4514], ["Si", 0.5, 0.3333, 0.4514], ["Si", 0.6667, 0.6667, 0.4514], ["Si", 0.8333, 0.0, 0.4514], ["Si", 0.6667, 0.1667, 0.4514], ["Si", 0.8333, 0.5, 0.4514], ["Si", 0.0, 0.8333, 0.4514], ["Si", 0.0, 0.3333, 0.4514], ["C", 1.0, 0.5, 0.4372], ["C", 0.1667, 0.8333, 0.4372], ["C", 0.0, 0.0, 0.4372], ["C", 0.1667, 0.3333, 0.4372], ["C", 0.3333, 0.6667, 0.4372], ["C", 0.3333, 0.1667, 0.4372], ["C", 0.5, 0.5, 0.4372], ["C", 0.6667, 0.8333, 0.4372], ["C", 0.5, 1.0, 0.4372], ["C", 0.6667, 0.3333, 0.4372], ["C", 0.8333, 0.6667, 0.4372], ["C", 0.8333, 0.1667, 0.4372], ["Si", 1.0, 0.5, 0.3941], ["Si", 0.1667, 0.8333, 0.3941], ["Si", 0.0, 0.0, 0.3941], ["Si", 0.1667, 0.3333, 0.3941], ["Si", 0.3333, 0.6667, 0.3941], ["Si", 0.3333, 0.1667, 0.3941], ["Si", 0.5, 0.5, 0.3941], ["Si", 0.6667, 0.8333, 0.3941], ["Si", 0.5, 1.0, 0.3941], ["Si", 0.6667, 0.3333, 0.3941], ["Si", 0.8333, 0.6667, 0.3941], ["Si", 0.8333, 0.1667, 0.3941], ["C", 0.1667, 0.6667, 0.3798], ["C", 0.3333, 0.0, 0.3798], ["C", 0.1667, 0.1667, 0.3798], ["C", 0.3333, 0.5, 0.3798], ["C", 0.5, 0.8333, 0.3798], ["C", 0.5, 0.3333, 0.3798], ["C", 0.6667, 0.6667, 0.3798], ["C", 0.8333, 0.0, 0.3798], ["C", 0.6667, 0.1667, 0.3798], ["C", 0.8333, 0.5, 0.3798], ["C", 0.0, 0.8333, 0.3798], ["C", 0.0, 0.3333, 0.3798], ["H", 0.1667, 0.6667, 0.3555], ["H", 0.3333, 0.0, 0.3555], ["H", 0.1667, 0.1667, 0.3555], ["H", 0.3333, 0.5, 0.3555], ["H", 0.5, 0.8333, 0.3555], ["H", 0.5, 0.3333, 0.3555], ["H", 0.6667, 0.6667, 0.3555], ["H", 0.8333, 0.0, 0.3555], ["H", 0.6667, 0.1667, 0.3555], ["H", 0.8333, 0.5, 0.3555], ["H", 0.0, 0.8333, 0.3555], ["H", 0.0, 0.3333, 0.3555], ["Si", 0.0034, 0.5004, 0.0005], ["Si", 0.1656, 0.8358, 0.0006], ["Si", 0.9997, 0.9994, 0.9996], ["Si", 0.1728, 0.3351, 0.0012], ["Si", 0.3346, 0.6687, 0.0008], ["Si", 0.3364, 0.1678, 0.9997], ["Si", 0.4999, 0.5006, 0.0014], ["Si", 0.6631, 0.8307, 0.9982], ["Si", 0.4999, 0.9996, 0.9992], ["Si", 0.6687, 0.3389, 0.9997], ["Si", 0.8373, 0.6701, 0.9995], ["Si", 0.8412, 0.1718, 0.9973], ["C", 0.1672, 0.6689, 0.014], ["C", 0.3346, 0.0012, 0.0143], ["C", 0.1684, 0.1657, 0.0138], ["C", 0.3359, 0.5025, 0.0154], ["C", 0.5016, 0.8356, 0.0143], ["C", 0.5011, 0.3344, 0.0145], ["C", 0.6691, 0.6674, 0.0136], ["C", 0.832, 0.0004, 0.0122], ["C", 0.6701, 0.1697, 0.0116], ["C", 0.8366, 0.5026, 0.0138], ["C", 1.0, 0.8345, 0.0148], ["C", 0.0042, 0.3351, 0.0144], ["Si", 0.1666, 0.667, 0.0572], ["Si", 0.3334, 0.0001, 0.0571], ["Si", 0.1668, 0.1659, 0.057], ["Si", 0.3338, 0.5005, 0.0577], ["Si", 0.5006, 0.834, 0.057], ["Si", 0.4999, 0.3331, 0.0573], ["Si", 0.6674, 0.667, 0.0569], ["Si", 0.8325, 1.0, 0.0562], ["Si", 0.6675, 0.167, 0.0561], ["Si", 0.8339, 0.5005, 0.057], ["Si", 0.9997, 0.8334, 0.0573], ["Si", 0.0005, 0.3334, 0.0571], ["C", 0.1667, 0.5, 0.0714], ["C", 0.3333, 0.8333, 0.0714], ["C", 0.1667, 1.0, 0.0714], ["C", 0.3333, 0.3333, 0.0714], ["C", 0.5, 0.6667, 0.0714], ["C", 0.5, 0.1667, 0.0714], ["C", 0.6667, 0.5, 0.0714], ["C", 0.8333, 0.8333, 0.0714], ["C", 0.6667, 1.0, 0.0714], ["C", 0.8333, 0.3333, 0.0714], ["C", 0.0, 0.6667, 0.0714], ["C", 0.0, 0.1667, 0.0714], ["Si", 0.1667, 0.5, 0.1145], ["Si", 0.3333, 0.8333, 0.1145], ["Si", 0.1667, 1.0, 0.1145], ["Si", 0.3333, 0.3333, 0.1145], ["Si", 0.5, 0.6667, 0.1145], ["Si", 0.5, 0.1667, 0.1145], ["Si", 0.6667, 0.5, 0.1145], ["Si", 0.8333, 0.8333, 0.1145], ["Si", 0.6667, 1.0, 0.1145], ["Si", 0.8333, 0.3333, 0.1145], ["Si", 0.0, 0.6667, 0.1145], ["Si", 0.0, 0.1667, 0.1145], ["C", 0.1667, 0.6667, 0.1289], ["C", 0.3333, 0.0, 0.1289], ["C", 0.1667, 0.1667, 0.1289], ["C", 0.3333, 0.5, 0.1289], ["C", 0.5, 0.8333, 0.1289], ["C", 0.5, 0.3333, 0.1289], ["C", 0.6667, 0.6667, 0.1289], ["C", 0.8333, 0.0, 0.1289], ["C", 0.6667, 0.1667, 0.1289], ["C", 0.8333, 0.5, 0.1289], ["C", 0.0, 0.8333, 0.1289], ["C", 0.0, 0.3333, 0.1289], ["Si", 0.1667, 0.6667, 0.1718], ["Si", 0.3333, 0.0, 0.1718], ["Si", 0.1667, 0.1667, 0.1718], ["Si", 0.3333, 0.5, 0.1718], ["Si", 0.5, 0.8333, 0.1718], ["Si", 0.5, 0.3333, 0.1718], ["Si", 0.6667, 0.6667, 0.1718], ["Si", 0.8333, 0.0, 0.1718], ["Si", 0.6667, 0.1667, 0.1718], ["Si", 0.8333, 0.5, 0.1718], ["Si", 0.0, 0.8333, 0.1718], ["Si", 0.0, 0.3333, 0.1718], ["C", 1.0, 0.5, 0.186], ["C", 0.1667, 0.8333, 0.186], ["C", 0.0, 0.0, 0.186], ["C", 0.1667, 0.3333, 0.186], ["C", 0.3333, 0.6667, 0.186], ["C", 0.3333, 0.1667, 0.186], ["C", 0.5, 0.5, 0.186], ["C", 0.6667, 0.8333, 0.186], ["C", 0.5, 1.0, 0.186], ["C", 0.6667, 0.3333, 0.186], ["C", 0.8333, 0.6667, 0.186], ["C", 0.8333, 0.1667, 0.186], ["Si", 1.0, 0.5, 0.229], ["Si", 0.1667, 0.8333, 0.229], ["Si", 0.0, 0.0, 0.229], ["Si", 0.1667, 0.3333, 0.229], ["Si", 0.3333, 0.6667, 0.229], ["Si", 0.3333, 0.1667, 0.229], ["Si", 0.5, 0.5, 0.229], ["Si", 0.6667, 0.8333, 0.229], ["Si", 0.5, 1.0, 0.229], ["Si", 0.6667, 0.3333, 0.229], ["Si", 0.8333, 0.6667, 0.229], ["Si", 0.8333, 0.1667, 0.229], ["C", 0.1667, 0.6667, 0.2434], ["C", 0.3333, 0.0, 0.2434], ["C", 0.1667, 0.1667, 0.2434], ["C", 0.3333, 0.5, 0.2434], ["C", 0.5, 0.8333, 0.2434], ["C", 0.5, 0.3333, 0.2434], ["C", 0.6667, 0.6667, 0.2434], ["C", 0.8333, 0.0, 0.2434], ["C", 0.6667, 0.1667, 0.2434], ["C", 0.8333, 0.5, 0.2434], ["C", 0.0, 0.8333, 0.2434], ["C", 0.0, 0.3333, 0.2434], ["H", 0.1667, 0.6667, 0.2677], ["H", 0.3333, 0.0, 0.2677], ["H", 0.1667, 0.1667, 0.2677], ["H", 0.3333, 0.5, 0.2677], ["H", 0.5, 0.8333, 0.2677], ["H", 0.5, 0.3333, 0.2677], ["H", 0.6667, 0.6667, 0.2677], ["H", 0.8333, 0.0, 0.2677], ["H", 0.6667, 0.1667, 0.2677], ["H", 0.8333, 0.5, 0.2677], ["H", 0.0, 0.8333, 0.2677], ["H", 0.0, 0.3333, 0.2677], ["O", 0.6329, 0.5033, 0.8404], ["Zr", 0.9737, 0.7006, 0.8017], ["Zr", 0.3244, 0.9741, 0.9352], ["O", 0.9759, 0.7036, 0.9085], ["Zr", 0.3866, 0.3382, 0.6898], ["Ti", 0.0109, 0.1214, 0.7517], ["O", 0.9957, 0.9854, 0.9626], ["Zr", 0.2086, 0.7444, 0.7504], ["O", 0.1596, 0.8464, 0.9631], ["O", 0.8878, 0.4059, 0.7179], ["O", 0.3852, 0.7628, 0.7763], ["Zr", 0.5703, 0.9356, 0.7546], ["O", 0.5175, 0.7521, 0.8934], ["O", 0.1874, 0.8541, 0.7887], ["O", 0.257, 0.5304, 0.9113], ["O", 0.1755, 0.3348, 0.6607], ["O", 0.0135, 0.2329, 0.7185], ["O", 0.8392, 0.8643, 0.9073], ["O", 0.4358, 0.2502, 0.7974], ["O", 0.6654, 0.3443, 0.6608], ["Zr", 0.6803, 0.6848, 0.7524], ["O", 0.4917, 0.494, 0.9635], ["O", 0.4456, 0.0408, 0.7634], ["O", 0.4853, 0.5493, 0.7708], ["O", 0.6907, 0.3275, 0.7709], ["O", 0.9964, 0.625, 0.7578], ["O", 0.3744, 0.1581, 0.7142], ["O", 0.3356, 0.6643, 0.9641], ["O", 0.9949, 0.028, 0.7941], ["Ti", 0.9731, 0.8573, 0.9319], ["O", 0.3177, 0.462, 0.7091], ["O", 0.1509, 0.866, 0.7184], ["Ti", 0.968, 0.3481, 0.8664], ["O", 0.6766, 0.0667, 0.8962], ["O", 0.8531, 0.6761, 0.9614], ["O", 0.9899, 0.4877, 0.6611], ["O", 0.9035, 0.1952, 0.7748], ["O", 0.7928, 0.3398, 0.8547], ["Zr", 0.8226, 0.0173, 0.8846], ["Zr", 0.4048, 0.6772, 0.6993], ["Zr", 0.1562, 0.874, 0.8702], ["O", 0.1624, 0.8552, 0.6607], ["O", 0.6957, 0.0691, 0.7214], ["O", 0.5279, 0.52, 0.9046], ["O", 0.8185, 0.6707, 0.718], ["O", 0.8942, 0.1566, 0.8451], ["O", 0.1857, 0.3385, 0.9642], ["O", 0.24, 0.0366, 0.8375], ["O", 0.8742, 0.1965, 0.9605], ["O", 0.2031, 0.1911, 0.7584], ["Zr", 0.7731, 0.4782, 0.6947], ["O", 0.9892, 0.7514, 0.8456], ["O", 0.8535, 0.6608, 0.6617], ["Zr", 0.2107, 0.1649, 0.806], ["O", 0.6085, 0.0101, 0.8022], ["O", 0.3069, 0.8255, 0.8437], ["Zr", 0.3078, 0.6664, 0.8763], ["O", 0.7957, 0.6858, 0.7872], ["Zr", 0.8697, 0.5239, 0.9315], ["Zr", 0.0786, 0.4102, 0.6927], ["O", 0.7127, 0.8742, 0.7726], ["Zr", 0.8014, 0.0128, 0.8101], ["O", 0.2357, 0.3495, 0.8158], ["Zr", 0.4883, 0.2425, 0.7543], ["Zr", 0.3946, 0.9795, 0.8123], ["O", 0.5957, 0.7767, 0.7219], ["O", 0.7422, 0.8673, 0.8476], ["Zr", 0.3374, 0.9838, 0.6897], ["O", 0.9213, 0.9594, 0.7226], ["O", 0.8517, 0.1736, 0.6611], ["Zr", 0.9804, 0.8354, 0.6938], ["O", 0.6869, 0.3967, 0.9062], ["O", 0.0016, 0.4932, 0.9624], ["O", 0.6374, 0.8025, 0.9615], ["O", 0.4402, 0.16, 0.9074], ["O", 0.1466, 0.5074, 0.775], ["O", 0.125, 0.5029, 0.853], ["O", 0.1899, 0.6016, 0.7146], ["Zr", 0.9253, 0.4041, 0.7658], ["O", 0.8907, 0.4819, 0.8068], ["Zr", 0.6686, 0.3623, 0.8192], ["Zr", 0.0486, 0.3432, 0.9352], ["O", 0.5011, 0.4959, 0.6604], ["Zr", 0.3313, 0.548, 0.7967], ["Zr", 0.6205, 0.2047, 0.883], ["O", 0.6715, 0.367, 0.9622], ["Zr", 0.7974, 0.0172, 0.6921], ["O", 0.2839, 0.8256, 0.9009], ["O", 0.3547, 0.1728, 0.9619], ["O", 0.5785, 0.4147, 0.7184], ["O", 0.3281, 0.6612, 0.6587], ["O", 0.3307, 0.1629, 0.6596], ["O", 0.3974, 0.8595, 0.7177], ["Zr", 0.5088, 0.3503, 0.9328], ["O", 0.975, 0.9799, 0.6621], ["O", 0.4817, 0.9913, 0.962], ["O", 0.5331, 0.1603, 0.841], ["O", 0.6656, 0.8526, 0.6622], ["Zr", 0.6019, 0.6491, 0.864], ["O", 0.429, 0.6245, 0.8405], ["O", 0.9485, 0.4195, 0.9047], ["Zr", 0.4735, 0.6506, 0.9356], ["O", 0.1447, 0.9775, 0.9092], ["O", 0.4859, 0.9976, 0.6602], ["O", 0.0001, 0.2162, 0.8968]]}, "definitions": "The barrier for holes is the channel's valence edge less the insulator's, and that for electrons is the insulator's conduction edge less the channel's. By our own rule, the glass's valence edge passes over one filled level for every 20 anions, which in oxides usually puts it 0.2 to 0.7 eV under the highest, and with nitrogen can put it further. Its conduction edge passes over up to as many empty levels that are spread over fewer than ten atoms.", "run_times": ["r²SCAN and HSE06 on the channel's crystal (8 atoms): 8 s on 16 vCPUs (Intel Xeon).", "melt, quench and vibrations of the glass with PET-MAD, 6 runs (99 atoms): 1,673 to 2,534 s each on 4 vCPUs (AMD EPYC, Intel Xeon).", "r²SCAN relaxation of the glass in the DFT code, 6 runs (99 atoms): 88 to 442 s each on 16 vCPUs (AMD EPYC, Intel Xeon).", "levels of the glass in the DFT code, once with HSE06 and twice with dielectric-dependent PBE0, 6 runs (99 atoms): 208 to 513 s each on 16 vCPUs (AMD EPYC, Intel Xeon).", "melt and quench of the insulator on the channel with PET-MAD, 10 runs (273 atoms): 1,395 to 2,057 s each on 16 vCPUs (AMD EPYC).", "r²SCAN relaxation of the stack in the DFT code, 10 runs (369 atoms): 196 to 669 s each on 16 vCPUs (Intel Xeon)."]}